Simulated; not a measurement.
{"formula": "Sc11Rh4In9", "space_group": "Cmmm", "property": "orbital make-up of the electronic states", "method": {"name": "r²SCAN, with Löwdin's projections of the states", "program": "our DFT code", "known_error": "In our tests on 61 crystals, our DFT code and VASP agreed within 0.05 eV on a centre and 1 point on a share nine times in ten, but another choice of orbitals often changes a share by 10 to 60% of itself, and typically moves a centre by 0.1 eV, or by 0.3 for an early metal's d and 0.7 for a metal's p."}, "notes": ["Our DFT code projects the states on free atoms' orbitals, made orthogonal by Löwdin's method, and our own script averages over energy, so counts and shares are approximate.", "A shell's centre is the mean energy of the middle 80% of its filled states, over all its element's atoms, and its marks are the means around their 10% and 90% points. Its count includes its share of the bonds, so a formally empty shell has one too.", "Energies are from the Fermi level, and states are counted down to −12 eV, or −17 for Sc 3d, In 5s and In 5p. A shell may have gaps between its marks, so its centre is a mean and needn't be a level. Weight in a distant band can pull a mark far out, and the centre too.", "Densities of states are of both spins, and are converged to about 5%, except beside narrow peaks and in dips. Those at the Fermi level are averaged over about 0.1 eV, so beside a steep edge they take in its tail.", "The rest of the states lies in shells that aren't named, such as most elements' outer s, or in no orbital, as between the atoms. Most metals' empty p shells aren't projected on, so their neighbours' counts and shares take in part of that weight.", "The d shell of Sc is wide enough to take in part of the neighbours' states, so its weight in the filled states and at the Fermi level can be too high.", "These states are calculated without spin–orbit coupling, which would split In 5p."], "caution": "The crystal's structure or ground state is in some doubt; see the notes after the results.", "values": {"filled_shells": {"Sc 3d": {"electrons_per_atom": 1.8, "centre_eV": -1.82, "lower_mark_eV": -4.6, "upper_mark_eV": -0.3}, "Rh 4d": {"electrons_per_atom": 8.4, "centre_eV": -2.64, "lower_mark_eV": -3.6, "upper_mark_eV": -1.4}, "In 5s": {"electrons_per_atom": 1.2, "centre_eV": -5.94, "lower_mark_eV": -7.9, "upper_mark_eV": -2.5}, "In 5p": {"electrons_per_atom": 2.5, "centre_eV": -2.49, "lower_mark_eV": -5.8, "upper_mark_eV": -0.6}}, "states_at_the_fermi_level_per_eV_per_atom": 0.44, "mean_states_per_eV_per_atom_in_ranges_from_the_fermi_level": {"−1.5 to 0 eV": 0.64, "−0.3 to 0 eV": 0.51, "0 to 0.3 eV": 0.45, "0 to 1.5 eV": 0.61}, "shares_at_the_fermi_level_percent": {"Sc 3d": 63, "In 5p": 20, "Rh 4d": 7, "In 5s": 2, "the rest": 9}, "states_at_the_fermi_level_per_eV_per_atom_of_its_element": {"Sc 3d": 0.61, "Rh 4d": 0.19, "In 5s": 0.018, "In 5p": 0.23}}, "structure": {"cell": {"a": 14.037, "b": 21.009, "c": 3.361}, "sites": [["Sc", "2a", 0, 0, 0], ["Sc", "4g", 0.3118, 0, 0], ["Sc", "4i", 0, 0.1578, 0], ["Sc", "4i", 0, 0.3732, 0], ["Sc", "8p", 0.2461, 0.1697, 0], ["Rh", "8q", 0.1523, 0.3977, 0.5], ["In", "2c", 0.5, 0, 0.5], ["In", "8q", 0.1064, 0.2611, 0.5], ["In", "8q", 0.146, 0.0718, 0.5]], "relaxed_in": "r²SCAN", "starting_structure": "a calculated one from the Alexandria database"}, "ground_state": {"method": "r²SCAN", "program": "our DFT code", "energy_above_hull_meV_per_atom": 0, "magnetic_order": "ferromagnetic", "kind_of_order_is_decided_in_this_method": false}, "notes_on_the_results": {"notes": ["Within 1.5 eV of the Fermi level the density of states, per eV and atom and averaged over about 0.1 eV, is highest (0.98) at the upper end of that range. Within 1.5 eV of the Fermi level it is lowest (0.43) at +0.05 eV.", "The remaining notes are on the crystal's structure and ground state.", "The magnetic order is undecided, since the lowest states are too close to rank with confidence. DFT often gives a metal weak moments that the real one lacks, so this one's may not be real."]}, "run_times": {"this_property": ["Our DFT code, r²SCAN single point with density of states (24 atoms, 99 k-points, 720-point k-mesh for the density of states, spin-polarised): 8.5 min on 16 vCPUs (Intel Xeon)."]}}